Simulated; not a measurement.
{"formula": "Y2Pd5Ge3", "space_group": "Cmc2_1", "property": "plasma frequency and Fermi velocity", "method": {"name": "r²SCAN", "program": "The DFT code and BoltzTraP2 26.3.1", "known_error": "In our tests on 28 metals, its plasma frequencies missed the measured ones by 13% in the median and were mostly too high, most of all in the magnets Fe and FeSn, at 1.7 and 2.6 times the measured."}, "notes": ["BoltzTraP2 interpolated the bands from 704 irreducible k-points. The sums over the Fermi surface are at 300 K, without spin–orbit coupling. The plasma frequency is Drude's, unscreened. All electrons are taken to have one mean free path λ, which isn't calculated. Correlations that make electrons heavier are left out."], "structure": {"cell": {"a": 4.288, "b": 24.049, "c": 6.815}, "sites": [["Y", "4a", 0, 0.0234, 0], ["Y", "4a", 0, 0.3257, 0.0433], ["Pd", "4a", 0, 0.0951, 0.6073], ["Pd", "4a", 0, 0.1985, 0.8715], ["Pd", "4a", 0, 0.2228, 0.2861], ["Pd", "4a", 0, 0.3748, 0.5013], ["Pd", "4a", 0, 0.4448, 0.8372], ["Ge", "4a", 0, 0.1197, 0.2429], ["Ge", "4a", 0, 0.2724, 0.5945], ["Ge", "4a", 0, 0.4502, 0.214]], "relaxed_in": "r²SCAN", "starting_structure": "a calculated one from the Alexandria database"}, "values": {"plasma_frequency_eV": 2.35, "rms_fermi_velocity_1e5_m_per_s": 3.13, "resistivity_times_mean_free_path_1e-16_ohm_m2": 29.7, "lowest_plasma_frequency_eV": 1.13, "highest_plasma_frequency_eV": 3.39, "resistivity_times_mean_free_path_along_best_axis_1e-16_ohm_m2": 15.2, "resistivity_times_mean_free_path_along_worst_axis_1e-16_ohm_m2": 103}, "ground_state": {"method": "r²SCAN", "program": "dft", "energy_above_hull_meV_per_atom": 53, "magnetic_order": "none"}, "notes_on_the_results": {"notes": ["The plasma frequency is 3.39 eV along a, 1.94 along c and 1.13 along b, with a root mean square of 2.35. On their own k-mesh, these sums have 0.38 states per eV and atom at the Fermi level.", "The resistivity times λ is 15.2 × 10⁻¹⁶ Ω m² along a, 39.1 along c and 103 along b, with a harmonic mean of 29.7."]}, "run_times": {"this_property": ["r²SCAN single point with band energies, 8 runs (20 atoms, 120 k-points): from 47 s (bands at 62 k-points) to 3.4 min (bands at 320 k-points) on 16 vCPUs (Intel Xeon), summing to 19 min.", "BoltzTraP2, band interpolation and Boltzmann transport, 4 runs (20 atoms, 10 bands): from 3 s (62 irreducible k-points) to 6 s (704 irreducible k-points) on 4 vCPUs (AMD EPYC), summing to 16 s.", "Together these used 5.2 vCPU-hours."]}}